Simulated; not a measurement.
{"formula": "NbRu", "space_group": "P4/mmm", "property": "electron–phonon coupling and superconductivity", "method": {"name": "An attempt at harmonic phonons and their coupling to the electrons by linear response in r²SCAN, without spin–orbit coupling", "program": "dft", "known_error": "In our tests, several metals that have been made had an imaginary phonon in PBEsol, and of the 48 that didn't, three had one in r²SCAN."}, "notes": ["The run wasn't on the structure given, but on the one to which it relaxes again in r²SCAN without moments."], "caution": "The crystal's structure or ground state is in some doubt; see the notes after the results.", "values": {"electron_phonon_coupling_lambda": null, "superconducting_temperature_K": null}, "structure": {"cell": {"a": 3.22, "c": 3.05}, "sites": [["Nb", "1a", 0, 0, 0], ["Ru", "1d", 0.5, 0.5, 0.5]], "relaxed_in": "r²SCAN", "starting_structure": "a calculated one from the Materials Project"}, "ground_state": {"method": "r²SCAN", "program": "dft", "energy_above_hull_meV_per_atom": 94, "magnetic_order": "ferromagnetic"}, "notes_on_the_results": {"notes": ["No value is given. The ground state has moments, which a run in PBEsol didn't keep, and this calculation is of the crystal without them.", "In r²SCAN it has an imaginary harmonic phonon, of 16.5i meV at q = (0.33, 0.33, 0) in the reciprocal axes of the cell that is given. The crystal may distort, or be held by its atoms' own motion, or the functional may be wrong. In that phonon, Ru has 80% of the atoms' mean square displacement and Nb 20%. That displacement is 100% in the plane of a and b. Of the mean square motion between Ru and its nearest neighbours (Nb), 17% is along the bonds and the rest across them.", "The remaining notes are on the crystal's structure and ground state.", "The crystal's relaxation began in space group Pm-3m with 2 atoms in the primitive cell, and didn't keep that symmetry.", "The crystal lies 94 meV per atom above another structure of this formula, one built by analogy with a form of Nb₅VRu₆, in space group Immm.", "DFT often gives a metal weak moments that the real one lacks, so this one's may not be real.", "The ground state leaves out spin–orbit coupling, which is strong on Ru, and can change or remove the moments, and with them the order and any gap."]}, "run_times": {"this_property": ["r²SCAN single point (2 atoms, 250 k-points): 7 s on 4 vCPUs (Intel Xeon).", "r²SCAN relaxation, 2 runs (2 atoms): 17 s (2,662 k-points, 5 steps) and 29 s (6,656 k-points, 4 steps) on 4 vCPUs (Intel Xeon).", "r²SCAN DFPT electron–phonon coupling with its ground state, Boltzmann resistivity and Eliashberg equations, stopped early after an imaginary phonon (2 atoms, 1,458 k-points, 54-point q-mesh): 34 s on 16 vCPUs (AMD EPYC).", "Together these used 13 vCPU-minutes."]}}